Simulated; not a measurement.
{"title": "CF₄ breaking its C–F bond, on bare TiN(100)", "sort": "an etchant's dissociation", "process": "chemical etching, by neutral molecules or atoms in a vacuum, with no ions, light or solvent", "equation": "the surface + CF₄(g) → CF₃ (on 2 Ti) + F (on 1 Ti)", "notation": "A star marks an atom that is bound to the rest of the solid, a dot a dangling bond, and (g) one molecule or atom in the gas.", "surface": "bare TiN(100).", "molecules": ["CF₄, carbon tetrafluoride"], "series": [{"series": "A molecule breaks one of its bonds on a bare surface (the surface: bare TiN(100))", "what_changes": "the etchant", "here": "CF₄"}, {"series": "A molecule breaks one of its bonds on a bare surface (the etchant: CF₄)", "what_changes": "the surface and its site", "here": "bare TiN(100)"}], "method": {"slab": "The slab was cut from the bulk crystal, with 4 atomic layers. The lowest 2 are held at the bulk's places. For this record DFT relaxed all but the 52 held atoms of the slab's 104 (Ti₅₂N₅₂), in a periodic cell of 10.77 by 10.77 Å at 90° (1.16 nm²) that is 25 Å high.", "dft": "Plane-wave PAW DFT, with a cutoff of 570 eV (around which the plane waves fade out), a 3×3 mesh of k-points centred on Γ, Gaussian smearing of 0.2 eV and a dipole correction. Each gas is one molecule in a box, at the same cutoff. Structures were converged on r²SCAN+rVV10's own forces, to 0.03 eV/Å unless a doubt says otherwise, by our optimiser, in which a learned potential only chooses the next point. Each energy is then a single point with a search for lower electronic states, magnetic ones included. The values in rev-vdW-DF2 and RPBE are such single points on r²SCAN+rVV10's structures, and not those methods' own minima or saddles. RPBE has no dispersion term, so can put a state that dispersion binds, as it does a large adsorbed molecule, far too high.", "search": "Paths were searched with the potential PET-MAD (PET-MAD-S 1.6, learned from r²SCAN without spin), with D3(BJ) added. From 3 choices of reacting atoms it relaxed 123 poses with the bonds half made, tried to climb from 22 of them to saddles, and drove the bonds from 10 other starts, and found 31 paths, repeats included. The choices were of these sorts: with only F drawn to Ti; with F drawn to Ti and C to N; with F drawn to Ti and C to Ti. 5 of the lowest paths were then tried in DFT. The record gives one that runs downhill from the gas if there is one, and otherwise the lowest, preferring those without side reactions. Each saddle has a negative curvature in DFT, and was followed down on both sides. A lower path, or another reaction altogether, may exist. Any barrier between the gas and the path's start wasn't searched for in DFT. Beside those counts, a second search from 33 new starts, with another learned potential, offered DFT one further path. The path that is given came from it. The lowest product was sought from poses of the whole gas, and then by 387 relaxations in another learned potential, with the fragments set down at random sites or as in like cases' products. DFT relaxed 4 of the forms that those searches gave. The times that are listed leave out those searches' runs on the potentials.", "zero_point_terms": "They are harmonic, from the vibrations of 11 atoms at and around the reacting bonds, with all the others held.", "warnings": "The optimiser's points go through the program's interface for dynamics, which can warn of a trajectory's energy whenever the search jumps to an unrelated structure. A real change of electronic state at a given structure shows against its single point, and is then listed as a doubt."}, "known_errors": ["This sort of step hasn't been checked against measurements. Where 17 saddles from the same search were set against experiments, mostly for small molecules on silicon and metals, r²SCAN+rVV10's energy from the gas was off by 0.38 eV on average (70% of their mean size), and too low in 16. In a related check of 14 measured bonds of H, O, Cl and I atoms to metals, r²SCAN+rVV10 overbound by a mean 12% (28% in the four with a halogen), where RPBE erred by 5%.", "In a random 44 steps with a whole barrier, a harder search from another seed moved that by a mean 0.04 eV (3%), and lowered no highest saddle by over 0.05 eV, but in two it found only a barrier 0.3 or 0.5 eV (5 or 48%) higher. Of eight with a partial or stray path, it lowered one by 1.05 eV (75% of those barriers' mean). Of 11 with no barrier, it gave a saddle in one. ", "Energies are electronic ones, extrapolated to no smearing, with no zero-point, thermal or entropy terms and no spin–orbit coupling. They hold for this slab and coverage, and the slab's size wasn't varied for this case.", "In tests on other adsorbates, a slab of six layers bound them less strongly than this one, by a mean 0.09 eV in r²SCAN+rVV10 (1 to 11%)."], "reacting_bonds": {"mechanism_searched": "One C–F bond parts. The halves were drawn towards open atoms of the surface, but are free to end anywhere, or to part further.", "site_and_mechanism": "with only F drawn to Ti", "bonds_to_break": ["F106–C105"], "pairs_that_the_search_drew_together": ["Ti79–F106"]}, "outcome": "One saddle was found on the path.", "values": [{"quantity": "barrier", "definition": "The energy of the saddle less that of the path's start.", "eV": {"r²SCAN+rVV10": 0.92, "rev-vdW-DF2": 0.82, "RPBE": 0.94}, "agreement": "The slab's 2 methods with dispersion span 0.10 eV, or 11% of r²SCAN+rVV10's value.", "zero_point_term_to_add_eV": {"r²SCAN+rVV10": -0.08}}, {"quantity": "saddle's energy from the gas", "definition": "The energy of the saddle less that of the reactants apart. It's negative where the saddle lies below the gas's level.", "eV": {"r²SCAN+rVV10": 0.59, "rev-vdW-DF2": 0.62, "RPBE": 1.16}, "agreement": "The slab's 2 methods with dispersion agree on the sign, and span 0.03 eV, or 5% of r²SCAN+rVV10's value. RPBE, without dispersion, has the same sign as r²SCAN+rVV10.", "zero_point_term_to_add_eV": {"r²SCAN+rVV10": -0.07}}, {"quantity": "reverse barrier", "definition": "The energy of the saddle less that of the path's end.", "eV": {"r²SCAN+rVV10": 3.18, "rev-vdW-DF2": 2.85, "RPBE": 2.78}, "agreement": "The slab's 2 methods with dispersion span 0.33 eV, or 10% of r²SCAN+rVV10's value.", "zero_point_term_to_add_eV": {"r²SCAN+rVV10": 0.02}}, {"quantity": "largest rise", "definition": "Each method's own largest rise from one state to a later one, between the reactants and the products, among the states that it calculated. In r²SCAN+rVV10 it's from the path's start to the saddle.", "eV": {"r²SCAN+rVV10": 0.92, "rev-vdW-DF2": 0.82, "RPBE": 1.16}, "agreement": "The slab's 2 methods with dispersion span 0.10 eV, or 11% of r²SCAN+rVV10's value.", "zero_point_term_to_add_eV": {"r²SCAN+rVV10": -0.08}}, {"quantity": "adsorption energy", "definition": "The energy of the path's start less that of the reactants apart. It's negative where the gas binds, before it reacts. Only places near the reacting sites were searched.", "eV": {"r²SCAN+rVV10": -0.32, "rev-vdW-DF2": -0.2, "RPBE": 0.22}, "agreement": "The slab's 2 methods with dispersion agree on the sign, and span 0.12 eV, or 38% of r²SCAN+rVV10's value. RPBE, without dispersion, has the opposite sign to r²SCAN+rVV10.", "zero_point_term_to_add_eV": {"r²SCAN+rVV10": 0.02}}, {"quantity": "reaction energy", "definition": "The energy of the path's end less that of the reactants apart. It's negative where the step releases energy. The product is the minimum in which this path ends, and may not be the lowest.", "eV": {"r²SCAN+rVV10": -2.58, "rev-vdW-DF2": -2.23, "RPBE": -1.62}, "agreement": "The slab's 2 methods with dispersion agree on the sign, and span 0.35 eV, or 14% of r²SCAN+rVV10's value. RPBE, without dispersion, has the same sign as r²SCAN+rVV10.", "zero_point_term_to_add_eV": {"r²SCAN+rVV10": -0.08}}], "rate_constants": {"about": "log₁₀ of rates in s⁻¹ over one saddle at one site, by harmonic transition-state theory. Each takes its method's energies, and r²SCAN+rVV10's quantum vibrations of the atoms that the zero-point terms cover, with those under 50 cm⁻¹ raised to that. The spread is that of the methods with dispersion. It isn't the whole error, since tunnelling, other paths, anharmonic motion and the other atoms' entropy are left out. None is given where a barrier is too low for the theory, or from a molecule that the method binds by under 3kT. They haven't been checked against measurements, and aren't rates of growth or etching.", "tables": [{"of": "From the gas over the saddle. It's for a free site and an ideal gas at 1 Torr, and holds while adsorbed molecules mostly desorb again. None is given where they would mostly fill the site.", "rates": [{"celsius": 25, "log10_per_second": {"r²SCAN+rVV10": -7.1, "rev-vdW-DF2": -7.5, "RPBE": -16.6}, "spread_in_decades": 0.4}, {"celsius": 250, "log10_per_second": {"r²SCAN+rVV10": -2.6, "rev-vdW-DF2": -2.9, "RPBE": -8.1}, "spread_in_decades": 0.3}, {"celsius": 600, "log10_per_second": {"r²SCAN+rVV10": 0.0, "rev-vdW-DF2": -0.2, "RPBE": -3.3}, "spread_in_decades": 0.2}]}, {"of": "From the path's start over the saddle. The molecule can desorb instead, so this doesn't rank gases by how readily they react.", "rates": [{"celsius": 25, "log10_per_second": {"r²SCAN+rVV10": -1.6, "rev-vdW-DF2": 0.1, "RPBE": null}, "spread_in_decades": 1.7}, {"celsius": 250, "log10_per_second": {"r²SCAN+rVV10": 4.7, "rev-vdW-DF2": 5.7, "RPBE": null}, "spread_in_decades": 1.0}, {"celsius": 600, "log10_per_second": {"r²SCAN+rVV10": 8.1, "rev-vdW-DF2": null, "RPBE": null}}]}, {"of": "Backwards from the path's end over the saddle.", "rates": [{"celsius": 25, "log10_per_second": {"r²SCAN+rVV10": -40.8, "rev-vdW-DF2": -35.3, "RPBE": -34.0}, "spread_in_decades": 5.5}, {"celsius": 250, "log10_per_second": {"r²SCAN+rVV10": -17.5, "rev-vdW-DF2": -14.4, "RPBE": -13.6}, "spread_in_decades": 3.1}, {"celsius": 600, "log10_per_second": {"r²SCAN+rVV10": -5.1, "rev-vdW-DF2": -3.3, "RPBE": -2.8}, "spread_in_decades": 1.8}]}]}, "notes": ["A separate search over sites and conformers found no product of this equation alone that lies more than 0.05 eV below this path's."], "states": {"about": "All of these are r²SCAN+rVV10's, unless a key names another method. An atom's number is its place in the cell, and a bonded neighbour is any atom within about 1.3 times the sum of the covalent radii, which at a saddle can be a mere contact. Energies count from the surface before the step, with any arriving gas far away. An imaginary wavenumber is from DFT's curvature along a direction that the optimiser's model gave, so its size is a lower limit. Atoms' moments are Hirshfeld's. Where a molecule has no bound empty level, its LUMO is a state of its box. A d band's centre is taken from 10 eV below the Fermi level to 5 eV above. The dipole is the whole cell's, and is positive where its positive end is on top.", "in_order": [{"state": "the surface before the step", "is": "a minimum", "bonded_neighbours_Å": {"Ti79": "N66 2.00, N104 2.12, N101 2.12, N92 2.12, N102 2.12"}, "bader_charges_e": {"Ti79": 1.84}, "work_function_eV": 2.79, "d_band_centres_from_the_fermi_level_eV": {"Ti79": 0.6}, "dipole_e_Å": -0.14}, {"state": "the arriving gas", "is": "a molecule of CF₄", "lengths_Å": {"F106–C105": 1.32}, "bonded_neighbours_Å": {"C105": "F107 1.32, F106 1.32, F109 1.32, F108 1.32", "F106": "C105 1.32"}, "bader_charges_e": {"C105": 2.66, "F106": -0.66}, "homo_lumo_gap_eV": {"r²SCAN+rVV10": 10.81}}, {"state": "the path's start", "is": "a minimum", "energy_eV": -0.32, "lengths_Å": {"F106–C105": 1.33, "Ti79–F106": 2.78}, "bonded_neighbours_Å": {"Ti79": "N66 2.00, N104 2.12, N101 2.12, N92 2.12, N102 2.12", "C105": "F108 1.32, F109 1.32, F107 1.33, F106 1.33", "F106": "C105 1.33"}, "bader_charges_e": {"Ti79": 1.85, "C105": 2.66, "F106": -0.68, "sum over the atoms from the gas": -0.05}, "work_function_eV": 2.62, "dipole_e_Å": -0.04}, {"state": "the saddle", "is": "a saddle", "energy_eV": 0.59, "lengths_Å": {"F106–C105": 1.72, "Ti79–F106": 2.1}, "imaginary_wavenumber_per_cm": 591, "bonded_neighbours_Å": {"Ti79": "N66 2.09, N101 2.12, N102 2.12, N104 2.13, N92 2.14, F106 2.10", "C105": "F109 1.30, F108 1.31, F107 1.33, F106 1.72", "F106": "C105 1.72, Ti79 2.10"}, "bader_charges_e": {"Ti79": 1.93, "C105": 2.26, "F106": -0.61, "sum over the atoms from the gas": -0.38}, "moments_muB": {"cell": 0.54, "Ti79": 0.09, "C105": 0.23, "F106": 0.08}, "work_function_eV": 2.89, "dipole_e_Å": -0.22}, {"state": "the path's end", "is": "a minimum", "energy_eV": -2.58, "lengths_Å": {"F106–C105": 3.8, "Ti79–F106": 1.8}, "bonded_neighbours_Å": {"Ti79": "F106 1.80, N101 2.12, N102 2.13, N92 2.14, N104 2.14, N66 2.29", "C105": "F109 1.34, F108 1.34, F107 1.56, Ti89 2.27", "F106": "Ti79 1.80"}, "bader_charges_e": {"Ti79": 2.08, "C105": 1.31, "F106": -0.68, "sum over the atoms from the gas": -1.41}, "work_function_eV": 4.08, "dipole_e_Å": -0.99, "other_bonds_since_the_reactants": "Ti85–F107 and Ti89–C105 formed"}]}, "structures": {"about": "Positions in Å of the reacting groups and the atoms that hold them, with the vacuum along +z. The minima and saddles are r²SCAN+rVV10's. The slab is periodic in its plane, so two bonded atoms may be printed a cell apart.", "the path's start": "N66 9.11 8.28 10.24; Ti79 9.11 8.28 12.24; Ti85 4.14 11.60 12.24; Ti89 6.63 9.94 12.24; N92 11.19 8.70 12.39; N101 7.04 7.87 12.38; N102 8.70 10.36 12.39; N104 9.53 6.21 12.39; C105 7.56 8.58 15.60; F106 8.73 8.37 15.00; F107 6.93 9.60 15.01; F108 6.82 7.49 15.52; F109 7.78 8.88 16.86", "the saddle": "N66 9.11 8.28 10.26; Ti79 9.11 8.28 12.35; Ti85 4.14 11.60 12.24; Ti89 6.63 9.94 12.25; N92 11.20 8.70 12.37; N101 7.03 7.87 12.37; N102 8.70 10.37 12.36; N104 9.53 6.20 12.37; C105 7.69 8.69 15.42; F106 9.06 8.33 14.45; F107 6.98 9.67 14.86; F108 6.97 7.60 15.53; F109 8.16 9.07 16.57", "the path's end": "N66 9.11 8.29 10.28; Ti79 9.10 8.29 12.57; Ti85 4.15 11.59 12.33; Ti89 6.62 9.95 12.37; N92 11.19 8.70 12.34; N101 7.03 7.87 12.36; N102 8.70 10.37 12.36; N104 9.53 6.20 12.35; C105 5.97 10.36 14.50; F106 9.15 8.26 14.37; F107 4.68 11.23 14.41; F108 5.52 9.36 15.27; F109 6.72 11.13 15.31"}, "run_times": ["search for the step's paths with the learned potential PET-MAD and D3(BJ) (109 atoms): 2,482 s on 16 vCPUs (AMD EPYC).", "starts for a second search with the learned potential PET-MAD and D3(BJ) (109 atoms): 351 s on 8 vCPUs (AMD EPYC).", "searches for saddles and their ends with a learned potential, and not DFT (109 atoms): 28 s on one shared H100.", "single points on a second search's paths with the learned potential PET-MAD and D3(BJ) (109 atoms): 37 s on 4 vCPUs (AMD EPYC).", "r²SCAN+rVV10 relaxation, with the learned potential PET-MAD choosing the steps, 7 runs (104 to 109 atoms): 124 to 537 s each on 16 vCPUs (AMD EPYC, AMD EPYC 9755, Intel Xeon 6975P-C, Intel Xeon Platinum 8488C).", "r²SCAN+rVV10 single point, with a search for lower electronic states, 10 runs (104 to 109 atoms): 676 to 3,775 s each on 16 vCPUs (AMD EPYC, AMD EPYC 9755, Intel Xeon, Intel Xeon 6975P-C).", "r²SCAN+rVV10 relaxation of a molecule in the DFT code, with the learned potential PET-MAD choosing the steps (5 atoms): 15 s on 8 vCPUs (AMD EPYC).", "r²SCAN+rVV10 single point of a molecule in the DFT code, with a search for lower electronic states (5 atoms): 16 s on 8 vCPUs (AMD EPYC).", "r²SCAN+rVV10 search for saddles and their ends in the DFT code, with the learned potential PET-MAD choosing the steps (109 atoms): 7,937 s on 16 vCPUs (Intel Xeon 6975P-C).", "r²SCAN+rVV10 search for saddles and their ends in the DFT code, with the learned potential PET-MAD choosing the steps (109 atoms): 6,161 s on 32 vCPUs (Intel Xeon).", "r²SCAN+rVV10 single point, with a search for lower electronic states, 3 runs (109 atoms): 575 to 1,864 s each on 32 vCPUs (AMD EPYC 9755, Intel Xeon).", "rev-vdW-DF2 single point of a molecule in the DFT code, with a search for lower electronic states (5 atoms): 10 s on 8 vCPUs (AMD EPYC).", "RPBE single point of a molecule in the DFT code, with a search for lower electronic states (5 atoms): 5 s on 8 vCPUs (AMD EPYC).", "rev-vdW-DF2 single point, with a search for lower electronic states (104 atoms): 318 s on 16 vCPUs (AMD EPYC).", "RPBE single point, with a search for lower electronic states (104 atoms): 340 s on 16 vCPUs (AMD EPYC).", "rev-vdW-DF2 single points on 3 structures in the DFT code, with a search for lower electronic states (109 atoms): 2,810 s on 32 vCPUs (Intel Xeon).", "RPBE single points on 3 structures in the DFT code, with a search for lower electronic states (109 atoms): 1,547 s on 32 vCPUs (Intel Xeon).", "r²SCAN+rVV10 force constants by finite differences in the DFT code, 3 runs (104 to 109 atoms): 2,054 to 8,854 s each on 16 vCPUs (AMD EPYC, Intel Xeon).", "r²SCAN+rVV10 force constants by finite differences in the DFT code (5 atoms): 65 s on 8 vCPUs (AMD EPYC).", "r²SCAN+rVV10 force constants by finite differences in the DFT code (109 atoms): 5,971 s on 32 vCPUs (Intel Xeon)."]}